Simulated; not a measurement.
{"formula": "BiOCl", "space_group": "P4/nmm", "property": "relaxed structure and ground state", "method": {"name": "r²SCAN+rVV10", "program": "dft", "spin_orbit_shift_from": {"band gap": "r²SCAN+rVV10+SOC", "formation energy": "r²SCAN+rVV10+SOC"}, "in_general": "The crystal is relaxed with density functional theory in a plane-wave PAW code, using r²SCAN+rVV10, with spin. That is r²SCAN, a meta-GGA functional, with the nonlocal rVV10 term for dispersion forces. DFT starts from a learned potential's guess (PET-MAD or PET-OMat) where that lies near the starting structure, and from the starting structure too where the guess goes far. A few collinear magnetic orders are tried wherever a moment survives, and the relaxation keeps the starting symmetry unless such an order lowers it. All this is at 0 K, for perfectly ordered crystals, without zero-point energy, spin–orbit coupling or a Hubbard U."}, "values": {"volume_Å3_per_atom": 18.57, "density_g_per_cm3": 7.76, "formation_energy_eV_per_atom": -1.504, "cohesive_energy_eV_per_atom": 3.74, "band_gap_eV": 2.98, "least_direct_gap_eV": 3.42, "formation_energy_with_spin_orbit_eV_per_atom": -1.345, "band_gap_with_spin_orbit_eV": 2.65, "magnetic_order": "none"}, "structure": {"origin_choice": 2, "cell": {"a": 3.887, "c": 7.377}, "sites": [["Bi", "2c", 0.25, 0.25, 0.17], ["O", "2a", 0.75, 0.25, 0], ["Cl", "2c", 0.25, 0.25, 0.6492]], "relaxed_in": "r²SCAN+rVV10", "starting_structure": "a measured one from the Crystallography Open Database", "before_relaxation": {"space_group": "P4/nmm", "origin_choice": 2, "cell": {"a": 3.886, "c": 7.349}, "sites": [["Bi", "2c", 0.25, 0.25, 0.171], ["O", "2a", 0.75, 0.25, 0], ["Cl", "2c", 0.25, 0.25, 0.6472]]}}, "measured": ["Measured at an unlisted temperature: a = 3.886 Å and c = 7.349 Å (Biswas et al., Crystal Growth & Design, 2013; COD 4509949). The relaxed volume is 0.4% larger. In the measured cell, the relaxed fractional coordinates put every atom within 0.02 Å of its measured place."], "notes_on_the_results": {"notes": ["Relaxed BiOCl: space group P4/nmm, 6 atoms in the primitive cell, 18.57 Å³ per atom, 7.76 g/cm³", "Neighbours: Bi has 4 O at 2.31 Å and 5 Cl (4 at 3.05 and 1 at 3.54 Å) [1 more Cl at 3.84 Å]. O has 4 Bi at 2.31 Å. Cl has 5 Bi (4 at 3.05 and 1 at 3.54 Å). The shortest Bi–Bi distance is 3.72 Å.", "The strongest bonds, judged by their lengths, form layers, and the shortest contact between those is Cl–Cl at 3.52 Å.", "Formation energy: −1.504 eV per atom, from rhombohedral Bi (space group R-3m), O₂ molecules and Cl₂ molecules.", "Magnetism: no moments survive from a start with parallel spins.", "Band gap (r²SCAN+rVV10): 2.98 eV, indirect, from a point near k = (0.41, 0, 0.48) to Z. The least direct gap is 3.42 eV, at Z. Here k is in the reciprocal axes of the conventional cell.", "Band gap in r²SCAN+rVV10, with spin–orbit coupling: 2.65 eV, against 2.98 eV without it. With it the least direct gap is 3.07 eV.", "In r²SCAN+rVV10 the coupling raises the formation energy by 0.159 eV per atom, to −1.345."]}, "run_times": {"this_calculation": ["r²SCAN+rVV10 single point, 2 runs (6 atoms): 3 s (75 k-points) and 15 s (72 k-points, spin-polarised) on 4 vCPUs (Intel Xeon).", "r²SCAN+rVV10 relaxation, 2 runs (6 atoms): 13 s (384 k-points, 3 steps) and 15 s (72 k-points, 7 steps) on 4 vCPUs (AMD EPYC).", "r²SCAN+rVV10 single point with band energies, 4 runs (6 atoms, 72 k-points): from 3 s (bands at 10 k-points) to 6 s (bands at 80 k-points) on 4 vCPUs (AMD EPYC), summing to 18 s.", "r²SCAN+rVV10+SOC single point with band energies (6 atoms, 75 k-points, bands at 12 k-points): 19 s on 4 vCPUs (Intel Xeon).", "r²SCAN+rVV10+SOC single point with band energies (6 atoms, 75 k-points, with a search for the band edges over many further k-points): 21 s on 16 vCPUs (AMD EPYC).", "Together these used 11 vCPU-minutes."]}}